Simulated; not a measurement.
{"formula": "(NH4)2NaCrF6", "space_group": "Fm-3m", "property": "lattice thermal conductivity", "of": {"temperature_K": 300}, "method": {"name": "harmonic phonons by finite displacements in r²SCAN+U", "program": "Our DFT code for the forces and phonopy 4.13 for the interpolation, with our own scripts for the force constants and sums", "known_error": "In our tests of r²SCAN, 11 of 136 crystals with a measured structure had an imaginary mode, and in 7 crystals whose lowest mode was at 20i to 73i cm⁻¹, VASP's lay within 9 cm⁻¹ of it."}, "notes": ["The remaining notes are on the crystal's structure and ground state.", "In our tests on five chlorides and bromides, the gap in r²SCAN with a U was up to 1.5 eV too narrow. We have tested no fluoride, whose gap may be several eV too narrow.", "r²SCAN+U can choose the wrong magnetic order, or give one to a crystal that really has none."], "caution": "Some of these results are doubtful; see the notes after them.", "values": {"conductivity_W_per_m_K": null}, "structure": {"cell": {"a": 8.476}, "sites": [["Na", "4a", 0, 0, 0], ["Cr", "4b", 0.5, 0.5, 0.5], ["N", "8c", 0.25, 0.25, 0.25], ["H", "32f", 0.3195, 0.3195, 0.3195], ["F", "24e", 0.2744, 0, 0]], "relaxed_in": "r²SCAN+U (U = 1 eV on Cr)", "starting_structure": "a calculated one from the Materials Project"}, "ground_state": {"method": "r²SCAN+U", "program": "our DFT code", "energy_above_hull_meV_per_atom": 0, "magnetic_order": "ferromagnetic", "kind_of_order_is_decided_in_this_method": false}, "notes_on_the_results": {"notes": ["No conductivity was calculated, since the Boltzmann equation needs every phonon to be real.", "There are imaginary modes at 6 of the 6 wavevectors that were calculated. The lowest calculated mode is 322i cm⁻¹ at Γ. It has 96% of its kinetic energy on H. H moves furthest. So the crystal would distort at 0 K, unless zero-point motion prevents it. Heat can make such a structure stable, which harmonic phonons can't show.", "The remaining notes are on the crystal's structure and ground state.", "The magnetic order is undecided, since the lowest states are too close to rank with confidence.", "The gap depends on the order: in r²SCAN+U and on the same k-points, another state, with opposed spins and no net moment, has a gap that is 0.07 eV wider."]}, "run_times": {"this_property": ["Our DFT code, r²SCAN+U single point (18 atoms, 4×4×4 k-mesh, spin-polarised): 10 s on 4 vCPUs (AMD EPYC).", "Our DFT code, r²SCAN+U single point, 38 runs (spin-polarised): from 8 s (18 atoms, 4×4×4 k-mesh) to 40 s (72 atoms, 16 k-points) on 16 vCPUs (AMD EPYC), summing to 14 min.", "Our DFT code, PBEsol+U single point (18 atoms, 4×4×4 k-mesh, spin-polarised): 6 s on 4 vCPUs (AMD EPYC).", "Our DFT code, PBEsol+U relaxation (18 atoms, 4×4×4 k-mesh, spin-polarised, 7 steps): 14 s on 4 vCPUs (AMD EPYC).", "Our DFT code, PBEsol+U relaxation (18 atoms, 6×6×6 k-mesh, spin-polarised, 2 steps): 6 s on 16 vCPUs (AMD EPYC).", "Our DFT code, PBEsol+U single point with band energies, 3 runs (18 atoms, 6×6×6 k-mesh, spin-polarised): from 9 s (bands at 17 k-points) to 10 s (bands at 11 k-points) on 4 vCPUs (AMD EPYC), summing to 29 s.", "Our DFT code, PBEsol+U DFPT permittivity and Born charges with their ground state (18 atoms, 4×4×4 k-mesh, further k-points of its own for the field's response, spin-polarised): 10 s on 16 vCPUs (AMD EPYC).", "phonopy, phonon spectrum and thermal properties from given force constants (18 atoms): 6 s on 4 vCPUs (AMD EPYC).", "phonopy, phonon density of states from given force constants (18 atoms): 5 s on 4 vCPUs (AMD EPYC).", "Together these used 3.9 vCPU-hours."]}}